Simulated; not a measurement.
{"material": "amorphous Si₆₅Al₂₃Ba₁₂ oxynitride with 19% N", "family": "silicate glasses and oxynitrides", "design": {"base": "Si", "second": "Al", "second_percent": 23, "third": "Ba", "third_percent": 12, "fourth": null, "fourth_percent": 0, "nitrogen": 19}, "nominal_atomic_percent": {"Al": 8.81, "Ba": 4.59, "N": 11.73, "O": 49.99, "Si": 24.89}, "method": "One cell of this glass, which learned potentials quenched from the melt and DFT then relaxed. One cell's values scatter about the glass's. Springs kept the hot anions from pairing. So fast a quench leaves more disorder than a real glass has, and the composition may really crystallise or unmix. VASP then calculated the cells in r²SCAN+rVV10 at one k-point, without spin. A cell counts as relaxed if no force is over 0.15 eV/Å. A learned potential proposes how the ions follow a strain or a field, and directions in which it slides are pinned. That can leave one cell's modulus a fifth too high. The moduli are Voigt's averages, an upper bound. Neighbours are counted within 1.32 times the cation's usual distance to its three nearest anions, and their means are over the cations. The mean bond length averages each kind of bond's median. The formation energy is from the elements' crystals and molecules, whose runs had their own cutoff and k-meshes, with no correction. The electrons' responses are plain r²SCAN's. The spectrum is of independent electrons on a finer mesh, with the empty bands raised by HSE06's shift. Tauc's line is fitted where α is 30,000 to 200,000 per cm, and no gap is given where it ends well below the cells' lowest transitions. The index is at 633 nm, from ε∞ in a finite field, with that spectrum's dispersion.", "check_against_measurements": {"summary": "Against measurements on dense films and bulk glasses of oxides and oxynitrides, this method's mean error, and its root-mean-square error in a change, were: density 1% low and 5% (45 cases); Young's modulus 18% low and 21% (29 cases); index 1% high and 3% (34 cases); dielectric constant κ 3% low and 37% (76 cases); Tauc gap 13% low and 23% (31 cases, and 1 with no value). Over amorphous materials of all sorts, they were 1% high and 2% for 50 bond lengths, and 1% high and 13% for 53 coordination numbers. No formation energy or thermal conductivity was compared.", "properties": {"density": {"bar": "met", "least_change_taken_as_resolved": "12%"}, "Young's modulus": {"bar": "missed, with an error in a change of 21% (23% among films), against a bar of 11% and 64% for predicting no change", "least_change_taken_as_resolved": "26%"}, "refractive index": {"bar": "missed, with an error in a change of 4.1% among films, against a bar of 3.5% and 19% for predicting no change", "least_change_taken_as_resolved": "7%"}, "dielectric constant κ": {"bar": "missed, with an error in a change of 37% (45% among films), against a bar of 15% and 90% for predicting no change", "least_change_taken_as_resolved": "45%"}, "Tauc gap": {"bar": "missed, with an error in a change of 23%, against a bar of 9% and 39% for predicting no change", "least_change_taken_as_resolved": "26%"}, "mean bond length": {"bar": "missed, with an error in a change of 2.7% among films, against a bar of 2% and 22% for predicting no change", "least_change_taken_as_resolved": "4%"}, "mean coordination number": {"bar": "missed, with an error in a change of 13% (15% among films), against a bar of 10% and 69% for predicting no change", "least_change_taken_as_resolved": "17%"}}}, "atoms_in_the_cell": {"Al": 9, "Ba": 4, "N": 11, "O": 49, "Si": 24}, "density_g_per_cm3": 2.982, "youngs_modulus_gpa": 76.39, "mean_coordination": 4.514, "mean_bond_length_angstrom": 1.936, "formation_energy_ev_per_atom": -2.672, "bulk_modulus_gpa": 50.241, "shear_modulus_gpa": 30.64, "failures": [], "structure_from_the_learned_potential": {"cubic_cell_side_angstrom": 11.052, "positions_angstrom": {"Al": [[3.837, 4.236, 5.637], [7.037, 6.937, 6.929], [10.222, 3.777, 2.143], [8.899, 8.132, 9.464], [4.061, 1.148, 0.514], [10.339, 9.835, 7.634], [1.147, 4.747, 7.084], [7.572, 2.431, 1.195], [6.993, 7.752, 0.409]], "Ba": [[7.218, 6.066, 3.544], [5.498, 10.336, 3.6], [0.575, 6.806, 4.151], [2.13, 4.957, 10.941]], "N": [[4.693, 5.304, 9.969], [2.05, 3.478, 5.876], [7.788, 9.423, 10.437], [9.135, 8.094, 3.886], [10.515, 8.575, 8.933], [5.886, 3.165, 8.3], [7.65, 8.114, 8.156], [10.575, 4.3, 6.123], [4.153, 5.624, 4.431], [6.444, 3.404, 0.114], [5.663, 8.064, 10.147]], "O": [[7.669, 0.707, 1.038], [4.519, 1.447, 2.245], [1.823, 1.481, 2.555], [8.576, 3.242, 2.27], [0.097, 3.783, 3.608], [5.157, 1.273, 10.259], [7.226, 8.512, 2.0], [2.602, 0.786, 7.004], [10.01, 2.443, 8.822], [1.473, 8.901, 10.89], [0.965, 0.373, 0.344], [5.317, 3.251, 5.665], [7.628, 1.658, 9.441], [8.237, 5.94, 6.067], [8.349, 10.417, 3.682], [8.667, 6.99, 10.859], [5.919, 7.274, 5.645], [6.023, 5.955, 8.087], [6.669, 1.135, 6.516], [2.196, 5.749, 2.412], [6.546, 6.089, 0.912], [4.655, 8.128, 3.554], [7.912, 3.374, 6.359], [4.014, 7.506, 8.106], [6.193, 10.343, 8.243], [4.499, 4.796, 1.611], [9.621, 0.336, 10.36], [0.335, 0.094, 7.989], [7.518, 9.794, 5.908], [3.78, 4.701, 7.396], [3.309, 3.503, 3.436], [0.563, 1.637, 5.269], [2.72, 2.325, 0.295], [3.429, 10.584, 0.728], [9.815, 4.534, 10.585], [8.798, 0.05, 7.841], [10.109, 9.538, 5.947], [3.258, 1.247, 4.634], [1.552, 6.384, 6.659], [0.148, 6.756, 10.872], [3.251, 7.872, 5.801], [9.094, 4.849, 8.225], [1.829, 7.148, 8.957], [1.901, 9.182, 7.375], [0.218, 2.919, 1.004], [2.584, 10.768, 9.377], [9.452, 9.761, 1.398], [0.681, 4.373, 8.74], [9.965, 5.559, 1.839]], "Si": [[2.141, 1.701, 5.773], [6.436, 2.742, 6.684], [2.112, 10.37, 10.886], [4.446, 7.275, 4.885], [5.604, 4.888, 0.397], [9.859, 5.98, 0.292], [2.513, 7.606, 7.352], [7.265, 10.824, 7.128], [8.86, 9.421, 4.961], [3.529, 5.069, 2.942], [9.11, 1.156, 9.088], [8.605, 9.129, 2.639], [8.972, 4.601, 6.615], [0.392, 3.281, 5.084], [6.211, 2.366, 9.788], [1.876, 10.713, 7.939], [3.255, 1.927, 3.146], [6.663, 9.082, 9.177], [4.991, 6.889, 9.195], [1.348, 1.783, 1.022], [5.038, 4.609, 8.378], [8.581, 10.617, 0.298], [0.724, 7.925, 9.82], [10.191, 4.032, 9.088]]}}, "structure_relaxed_by_dft": {"cubic_cell_side_angstrom": 11.021, "positions_angstrom": {"Al": [[3.814, 4.216, 5.566], [7.005, 6.946, 6.883], [10.171, 3.757, 2.147], [8.852, 8.1, 9.438], [4.066, 1.146, 0.519], [10.344, 9.799, 7.619], [1.15, 4.739, 7.055], [7.521, 2.399, 1.206], [6.95, 7.743, 0.411]], "Ba": [[7.241, 5.999, 3.508], [5.556, 10.323, 3.537], [0.701, 6.956, 4.114], [2.128, 4.916, 10.897]], "N": [[4.682, 5.282, 9.922], [2.027, 3.462, 5.859], [7.754, 9.388, 10.413], [9.127, 8.058, 3.884], [10.476, 8.541, 8.925], [5.86, 3.154, 8.255], [7.61, 8.109, 8.124], [10.539, 4.27, 6.128], [4.125, 5.649, 4.405], [6.426, 3.39, 0.104], [5.624, 8.045, 10.117]], "O": [[7.628, 0.674, 1.061], [4.534, 1.477, 2.243], [1.838, 1.516, 2.563], [8.517, 3.224, 2.284], [0.076, 3.734, 3.603], [5.143, 1.258, 10.217], [7.205, 8.495, 2.007], [2.608, 0.799, 7.024], [9.991, 2.435, 8.779], [1.475, 8.839, 10.907], [0.967, 0.334, 0.391], [5.313, 3.258, 5.617], [7.611, 1.65, 9.397], [8.204, 5.936, 6.041], [8.377, 10.398, 3.667], [8.628, 6.966, 10.836], [5.904, 7.303, 5.587], [5.987, 5.953, 8.026], [6.667, 1.128, 6.473], [2.168, 5.687, 2.378], [6.506, 6.081, 0.909], [4.581, 8.153, 3.5], [7.897, 3.366, 6.33], [3.998, 7.507, 8.062], [6.158, 10.327, 8.209], [4.484, 4.754, 1.599], [9.594, 0.347, 10.352], [0.333, 0.113, 8.022], [7.509, 9.752, 5.881], [3.757, 4.693, 7.334], [3.36, 3.504, 3.506], [0.556, 1.599, 5.276], [2.707, 2.3, 0.281], [3.44, 10.546, 0.77], [9.768, 4.499, 10.566], [8.781, 0.03, 7.823], [10.116, 9.521, 5.931], [3.255, 1.231, 4.644], [1.523, 6.385, 6.634], [0.144, 6.702, 10.838], [3.218, 7.877, 5.766], [9.047, 4.849, 8.212], [1.836, 7.131, 8.937], [1.863, 9.173, 7.361], [0.194, 2.893, 1.003], [2.59, 10.711, 9.39], [9.449, 9.693, 1.38], [0.673, 4.382, 8.715], [9.904, 5.537, 1.85]], "Si": [[2.136, 1.692, 5.779], [6.422, 2.733, 6.645], [2.122, 10.309, 10.901], [4.424, 7.298, 4.84], [5.585, 4.869, 0.38], [9.812, 5.95, 0.298], [2.495, 7.599, 7.324], [7.253, 10.786, 7.101], [8.863, 9.39, 4.948], [3.524, 5.059, 2.926], [9.097, 1.146, 9.061], [8.606, 9.085, 2.635], [8.945, 4.602, 6.596], [0.369, 3.249, 5.083], [6.194, 2.357, 9.743], [1.877, 10.696, 7.953], [3.273, 1.932, 3.165], [6.62, 9.065, 9.151], [4.957, 6.875, 9.162], [1.338, 1.77, 1.028], [5.01, 4.6, 8.323], [8.56, 10.57, 0.303], [0.718, 7.889, 9.807], [10.153, 4.02, 9.059]]}}, "run_times": ["melt and quench on the learned potential PET-MAD-S 1.6 (with VASP's single points, to correct its pressure), 6 runs (97 to 99 atoms): 2,788 to 4,351 s each on 4 vCPUs (Intel Xeon).", "r²SCAN+rVV10 relaxation in VASP, 6 runs (97 to 99 atoms): 190 to 1,032 s each on 16 vCPUs (AMD EPYC, Intel Xeon).", "r²SCAN response to a field in VASP, 4 runs (97 to 99 atoms): 904 to 1,945 s each on 16 vCPUs (AMD EPYC, Intel Xeon).", "r²SCAN+rVV10 force constants in VASP, 4 runs (97 to 99 atoms): 397 to 1,033 s each on 16 vCPUs (AMD EPYC, Intel Xeon).", "r²SCAN+rVV10 elastic constants in VASP, 6 runs (97 to 99 atoms): 717 to 1,233 s each on 16 vCPUs (AMD EPYC, Intel Xeon).", "HSE06 levels in VASP, 4 runs (97 to 99 atoms): 144 to 225 s each on 16 vCPUs (AMD EPYC, Intel Xeon).", "r²SCAN optical spectrum in VASP, 4 runs (97 to 99 atoms): 324 to 709 s each on 16 vCPUs (AMD EPYC, Intel Xeon)."]}